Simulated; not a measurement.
{"formula": "AgMg2InS4", "space_group": "I-42m", "property": "point defect", "of": {"defect": "Sn on In's site"}, "method": {"name": "HSE06 supercell at one k-point, with the atoms held where r²SCAN left them after a search in PBEsol, and corrected for its size", "program": "VASP 6.6.1, with our DFT code for the band gap and the permittivities, and pydefect 0.10.1 for the correction", "known_error": "Twenty donors' levels were 0.13 eV from measured ones on average, but the eight deeper than 0.1 eV were 0.3 off and the worst 1.2."}, "notes": ["Charges from +1 to −1 were calculated, in a supercell of 48 atoms whose images lie 10.8 Å apart. There, at one mean-value k-point, away from Γ, VASP relaxed ten defect structures with PBEsol, and then, with r²SCAN, the best at each charge that the defect held. A relaxation stops, often at its first step in the second functional, once it is predicted to gain under 4 meV more in the first or 8 meV in the second, and that gain is counted. One that runs out of steps may have up to 50 meV left. The size correction (after Kumagai and Oba) uses a static permittivity of 7.4 to 7.6 by axis.", "Only the nearest neighbours are listed, so longer bonds may be left out.", "The remaining notes are on the crystal's structure and ground state.", "r²SCAN puts Cu's and Ag's filled d levels too high, so such a compound's gap is typically 0.6 to 1.1 eV too narrow, and can close."], "caution": "Some of these results are doubtful; see the notes after them.", "values": {"host_band_gap_eV": 2.82, "stable_charges": null, "transition_levels": [{"charges": "+1/0", "above_valence_band_eV": null, "below_conduction_band_eV": null}, {"charges": "0/-1", "above_valence_band_eV": null, "below_conduction_band_eV": null}]}, "structure": {"cell": {"a": 5.797, "c": 11.238}, "sites": [["Ag", "2a", 0, 0, 0], ["Mg", "4d", 0, 0.5, 0.25], ["In", "2b", 0, 0, 0.5], ["S", "8i", 0.2429, 0.2429, 0.3698]], "relaxed_in": "r²SCAN", "starting_structure": "a calculated one from the Alexandria database"}, "ground_state": {"method": "r²SCAN", "program": "our DFT code", "energy_above_hull_meV_per_atom": 15, "magnetic_order": "none"}, "notes_on_the_results": {"notes": ["VASP then ran HSE06 on four of the defect's structures and on the perfect cell, with the atoms held. Those are the states that were stable in r²SCAN or might become so, and the hybrid hasn't tested any other charge. The valence-band top is the perfect cell's highest level, moved by r²SCAN's step from its k-point to the true top, and the gap of 2.8 eV is HSE06's by our DFT code.", "As the Fermi level rises through the gap, the defect's charge seems to go from +1 to 0, then −1. (+1/0) isn't settled: at a charge of 0, the study in r²SCAN, with self-interaction taken out, traps its electron, and the hybrid binds it less than that study does, and by under 0.6 eV if at all, on a structure from that study. Whatever that state's energy, the charges +1 and −1 cross 2.37 eV above the valence-band top and 0.44 eV below the conduction-band bottom, so the donor level is at least that deep. (0/−1) isn't settled: at a charge of 0, the study in r²SCAN, with self-interaction taken out, traps its electron, and the hybrid binds it less than that study does, and by under 0.6 eV if at all, on a structure from that study. The charge of −1 may not be stable at all, since the state at a charge of 0 may lie lower.", "Counting from the valence-band top, the study from r²SCAN's energies, in the same gap, has (+1/0) at 1.75 eV. That study's energy at a charge of 0 isn't plain r²SCAN's, whose self-interaction tends to spread a carrier. The trapped electron's energy is taken from its orbital, as calculated in the same structure without that carrier. Not all of that study's levels are settled.", "At a charge of +1, it has 4 S at 2.42 Å, where In had 4 S at 2.47 Å. At a charge of −1, it has 4 S at 2.71 to 2.80 Å, where In had 4 S at 2.47 Å, and lies 0.3 Å off the site.", "With self-interaction taken out, the study in r²SCAN traps an electron 1.06 eV from the conduction-band bottom, at a charge of 0. Methods can differ by half an eV or more on such a carrier, even on one structure.", "These further numbers aren't settled. A state at a charge of 0 isn't counted, since a carrier is bound less than in r²SCAN with its self-interaction taken out. If it is counted, then by HSE06's own states, at +1, 0 and −1, (+1/0) lies 0.56 eV below the conduction-band bottom, and (0/−1) lies 0.32 eV below the conduction-band bottom.", "No starting structure put a second electron into the first one's distortion, so a state with two may lie lower than any here, which would deepen its level or add one.", "HSE06 often makes so wide a gap too narrow, by a few tenths of an eV or, in the widest, by over 2 eV, so levels may lie further from one edge or both than is given, and one just inside the true gap may be missed."]}, "run_times": {"this_property": ["Our DFT code, r²SCAN single point (8 atoms, 75 k-points): 7 s on 4 vCPUs (AMD EPYC).", "Our DFT code, HSE06 single point (8 atoms, 75 k-points): 27 s on 16 vCPUs (AMD EPYC).", "Our DFT code, r²SCAN single point with band energies (8 atoms, 5×5×5 k-mesh, bands at 4 k-points): 8 s on 4 vCPUs (AMD EPYC).", "Our DFT code, r²SCAN DFPT Γ-point phonons, permittivity and Born charges with their ground state (8 atoms, 75 k-points, further k-points of its own for the field's response): 19 s on 16 vCPUs (AMD EPYC).", "pydefect, finite-size charge corrections, 16 runs: 2 to 4 s each on 4 vCPUs (AMD EPYC), summing to 38 s.", "Its runs, timed or not, include those on the perfect crystal, and the semilocal search for the defect's structures."]}}